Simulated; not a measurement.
{"formula": "Mg3TiAu12", "space_group": "P4/mmm", "property": "electric field gradients and quadrupole couplings", "method": {"name": "r²SCAN", "program": "dft", "known_error": "In our tests on 74 crystals, none a known magnet or with a U, 83 quadrupole couplings lay typically 10% from the measured ones, but small ones can be far off, and in four salts with nearly degenerate d orbitals Fe's Mössbauer splittings were mostly 1.6 to 3 times too large."}, "notes": ["Spin–orbit coupling is left out, which can move the gradients at and beside Au. In our tests it moved some heavy elements' by next to nothing, and Bi's in Bi₂Se₃ by over half.", "The gradients are those of the magnetic state, whose order, uneven filling of the orbitals or slight distortion can give a site a gradient or an asymmetry that the structure's symmetry forbids. An NQR line leaves out the hyperfine field of that order, which would split it.", "The remaining notes are on the crystal's structure and ground state.", "r²SCAN can give a metal moments that are too large, or that the real one lacks, and can choose the wrong order."], "caution": "Some of these results are doubtful; see the notes after them.", "structure": {"cell": {"a": 4.118, "c": 16.371}, "sites": [["Mg", "1a", 0, 0, 0], ["Mg", "2g", 0, 0, 0.2496], ["Ti", "1b", 0, 0, 0.5], ["Au", "1c", 0.5, 0.5, 0], ["Au", "1d", 0.5, 0.5, 0.5], ["Au", "2h", 0.5, 0.5, 0.251], ["Au", "4i", 0, 0.5, 0.125], ["Au", "4i", 0, 0.5, 0.3766]], "relaxed_in": "r²SCAN", "starting_structure": "a calculated one from the Alexandria database"}, "values": {"sites": null}, "ground_state": {"method": "r²SCAN", "program": "dft", "energy_above_hull_meV_per_atom": 70, "magnetic_order": "antiferromagnetic"}, "notes_on_the_results": {"notes": ["The gradients are for atoms at rest. Vzz is the tensor's principal value of largest size, in 10²¹ V/m², and η its asymmetry. C_Q is the size of eQVzz/h, for ¹⁹⁷Au, which has spin 3/2 and Q = +547 mb (Stone, IAEA, INDC(NDS)-0833, 2021). A site's number counts its element's sites in the structure's order. None is given as a value, since a gradient at Au didn't settle.", "At Au1, Vzz = −9.60 along c and η = 0, so ¹⁹⁷Au has C_Q = 127 MHz and its NQR line at 63.5 MHz. A coarser mesh of k-points changes it by 7%.", "The gradient at Au2 didn't settle, since its Vzz of about +0.54 changes by 0.38 on a coarser mesh of k-points.", "At Au3, Vzz = −8.19 along c and η = 0, so ¹⁹⁷Au has C_Q = 108 MHz and its NQR line at 54.2 MHz.", "At Au4, Vzz = −9.05 at right angles to c and η = 0.06, so ¹⁹⁷Au has C_Q = 120 MHz and its NQR line at 59.9 MHz. A coarser mesh of k-points changes it by 8%.", "At Au5, Vzz = −6.48 at right angles to c and η = 0.28, so ¹⁹⁷Au has C_Q = 85.7 MHz and its NQR line at 43.4 MHz. A coarser mesh of k-points changes it by 10%.", "By Löwdin's projections, Au1's d orbitals hold 9.79 electrons, and dxy + dx²−y² − (dxz + dyz)/2 − dz² is +0.02, with z along the axis of Vzz; Au3's d orbitals hold 9.79 electrons, and dxy + dx²−y² − (dxz + dyz)/2 − dz² is +0.01, with z along the axis of Vzz; Au4's d orbitals hold 9.79 electrons, and dxy + dx²−y² − (dxz + dyz)/2 − dz² is +0.02, with z along the axis of Vzz. These counts move charge from anions to cations, so they compare only between sites with like neighbours, and to about 0.03 electron. A positive imbalance makes Vzz more positive, but uneven p orbitals, which aren't counted, often outweigh it.", "Vzz at other sites: Mg1 −0.07, Mg2 −0.08, Ti +2.17.", "At another element's site that isn't called unsure, a coarser mesh of k-points may change the gradient by up to a quarter, or by 0.04 × 10²¹ V/m² where it is small."]}, "run_times": {"this_property": ["r²SCAN single point with electric field gradients, 2 runs (32 atoms, spin-polarised, 800 eV cutoff): 2.2 min (100 k-points) and 3.5 min (196 k-points) on 16 vCPUs (Intel Xeon).", "r²SCAN single point (32 atoms, 384 k-points, spin-polarised): 6.6 min on 16 vCPUs (Intel Xeon).", "Together these used 3.3 vCPU-hours."]}}